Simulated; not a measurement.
{"formula": "K2PO2N", "space_group": "Cmcm", "property": "band gap", "method": {"name": "HSE06, without phonons or spin–orbit coupling, but for the values that name the coupling", "program": "dft", "known_error": "In our tests on crystals other than halides to which it gave 4 to 6 eV, HSE06 missed 14 measured band gaps by 0.4 eV on average, nearly always too narrow, and 28 edges of absorption by as much, either way."}, "values": {"band_gap_eV": 4.54, "gap_type": "direct", "valence_top_at": "Γ", "conduction_bottom_at": "Γ", "least_direct_gap_eV": 4.54, "band_gap_with_spin_orbit_eV": 4.54}, "structure": {"cell": {"a": 11.223, "b": 6.374, "c": 5.343}, "sites": [["K", "8g", 0.1515, 0.303, 0.25], ["P", "4c", 0, 0.8582, 0.25], ["O", "8g", 0.1129, 0.7168, 0.25], ["N", "4a", 0, 0, 0]], "relaxed_in": "r²SCAN", "starting_structure": "a calculated one from the Alexandria database"}, "ground_state": {"method": "r²SCAN", "program": "dft", "energy_above_hull_meV_per_atom": 19, "band_gap_eV": 3.64, "magnetic_order": "none"}, "notes_on_the_results": {"notes": ["Spin–orbit coupling doesn't change the gap in r²SCAN on this structure, and so is taken not to change HSE06's."]}, "run_times": {"this_property": ["HSE06 single point with band energies (12 atoms, 36 k-points, bands at 2 k-points): 18 s on 16 vCPUs (Intel Xeon).", "r²SCAN+SOC single point with band energies (12 atoms, 48 k-points, with a search for the band edges over many further k-points): 9 s on 16 vCPUs (Intel Xeon).", "Together these used 7.2 vCPU-minutes.", "Of these, the runs added for a study of the band edges with spin–orbit coupling (methods run: r²SCAN+SOC) used 2.4 vCPU-minutes.", "A calculation may also rest on runs that weren't added for it."]}}